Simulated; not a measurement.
{"formula": "Ca5Al2P6", "space_group": "Pbam", "property": "lattice thermal conductivity", "of": {"temperature_K": 300}, "method": {"name": "the phonons' Boltzmann equation with three-phonon, four-phonon and isotope scattering, and wave-like tunnelling between branches, on forces from r²SCAN", "program": "The DFT code, phono3py 4.13 and FourPhonon 1.3, with our own scripts for the force constants", "known_error": "In our test of r²SCAN near 300 K on 44 crystals that are bonded in three dimensions, it lay typically 13% above single crystals' measured values and 50% above polycrystals', and one in ten was off by a factor of 2."}, "notes": ["The crystal is taken as perfectly ordered, and any mixing of its elements on one kind of site, as in a solid solution, would usually lower the conductivity, and greatly if their masses differ widely.", "The conductivity is a mean over directions, for the perfect lattice as it is at 0 K, whether or not that survives to this temperature.", "The force constants were fitted to the forces in 54 randomly displaced supercells, with Born charges found by perturbation theory with r²SCAN.", "The strongest bonds set the cubic forces' share, which says little of a loosely held atom.", "The carriers' medians are weighted by the heat that each mode carries, and that of the free path needn't be the product of the other two. These medians follow whichever modes still carry the heat, so more scattering can raise them.", "Branches are counted from the lowest at each wavevector.", "The phonons' mesh has 195 wavevectors, and a listed mode's share of the heat is that of all its equivalent wavevectors together. The modes nearest Γ also stand for the longer waves that the mesh misses, so their shares, and those of the lowest frequencies, depend on the mesh.", "Tunnelling between branches is in the conductivity, and is left out of the shares of the heat and of the medians.", "An element's sites are numbered in the order in which the structure lists them.", "Wavevectors q are in the reciprocal axes of the conventional cell."], "structure": {"cell": {"a": 11.111, "b": 12.765, "c": 4.026}, "sites": [["Ca", "2a", 0, 0, 0], ["Ca", "4g", 0.0891, 0.2536, 0], ["Ca", "4g", 0.1782, 0.5101, 0], ["Al", "4h", 0.1707, 0.7115, 0.5], ["P", "4g", 0.1592, 0.8134, 0], ["P", "4h", 0.0139, 0.4121, 0.5], ["P", "4h", 0.1594, 0.1008, 0.5]], "relaxed_in": "r²SCAN", "starting_structure": "a calculated one from the Alexandria database"}, "values": {"conductivity_W_per_m_K": 4.4, "conductivity_by_axis_W_per_m_K": {"a": 4.0, "b": 3.3, "c": 6.0}, "isotopically_pure_conductivity_W_per_m_K": 4.5, "conductivity_in_100_nm_grains_W_per_m_K": 3.2, "conductivity_by_axis_within_one_100_nm_grain_W_per_m_K": {"a": 2.8, "b": 2.3, "c": 4.5}, "frequency_below_which_heat_is_carried_in_100_nm_grains_cm-1": {"50%": 90, "90%": 195}, "percent_of_heat_by_the_lowest_three_branches_in_100_nm_grains": 42, "lattice_thermal_diffusivity_mm2_per_s": 2.6, "isochoric_heat_capacity_MJ_per_m3_K": 1.69, "heat_carriers": {"median_free_path_nm": 30, "median_speed_km_per_s": 3.8, "median_lifetime_ps": 6.6, "percent_of_heat_capacity_that_carries_half_the_heat": 0.87}, "frequency_below_which_heat_is_carried_cm-1": {"50%": 71, "90%": 183}, "percent_of_heat_by_frequency_cm-1": {"0 to 50": 30, "50 to 75": 23, "75 to 100": 16, "100 to 125": 8, "125 to 150": 6, "150 to 175": 6, "175 to 200": 5, "200 to 225": 3, "over 225": 4}, "percent_of_heat_by_branch": {"1": 14, "2": 22, "3": 18, "4": 6, "5": 7, "6": 1, "7 to 78": 31}, "modes_that_carry_the_most_heat": [{"branch": 3, "at": "q = (0, 0, 1/13)", "equivalent_wavevectors": 2, "frequency_cm-1": 46, "speed_km_per_s": 7.0, "lifetime_ps": 34, "percent_of_heat": 4.8}, {"branch": 3, "at": "q = (1/5, 0, 0)", "equivalent_wavevectors": 2, "frequency_cm-1": 44, "speed_km_per_s": 7.2, "lifetime_ps": 28, "percent_of_heat": 3.9}, {"branch": 2, "at": "q = (1/5, 0, 1/13)", "equivalent_wavevectors": 4, "frequency_cm-1": 39, "speed_km_per_s": 4.3, "lifetime_ps": 34, "percent_of_heat": 3.3}, {"branch": 2, "at": "q = (0, 1/3, 1/13)", "equivalent_wavevectors": 4, "frequency_cm-1": 43, "speed_km_per_s": 3.8, "lifetime_ps": 31, "percent_of_heat": 3.1}, {"branch": 3, "at": "q = (0, 1/3, 0)", "equivalent_wavevectors": 2, "frequency_cm-1": 58, "speed_km_per_s": 6.4, "lifetime_ps": 16, "percent_of_heat": 3.0}, {"branch": 1, "at": "q = (1/5, 1/3, 1/13)", "equivalent_wavevectors": 8, "frequency_cm-1": 49, "speed_km_per_s": 3.8, "lifetime_ps": 16, "percent_of_heat": 2.5}, {"branch": 2, "at": "q = (1/5, 1/3, 0)", "equivalent_wavevectors": 4, "frequency_cm-1": 47, "speed_km_per_s": 4.3, "lifetime_ps": 19, "percent_of_heat": 2.4}, {"branch": 3, "at": "q = (1/5, 0, 1/13)", "equivalent_wavevectors": 4, "frequency_cm-1": 59, "speed_km_per_s": 6.6, "lifetime_ps": 10, "percent_of_heat": 2.3}], "heat_capacity_weighted_anharmonic_linewidth_percent_of_frequency": 1.4, "cubic_forces_at_classical_thermal_displacements_percent_of_harmonic": 18, "four_phonon_percent_of_heat_carrying_phonons_scattering": 5, "tunnelling_percent_of_conductivity": 8}, "ground_state": {"method": "r²SCAN", "program": "dft", "energy_above_hull_meV_per_atom": 12, "magnetic_order": "none"}, "notes_on_the_results": {"notes": ["The conductivity would be 6% higher without four-phonon scattering, and 2% lower in the relaxation-time approximation.", "Our own correction for the longest sound waves, which phono3py's mesh samples poorly, gives 14% of the conductivity.", "The grains' walls are taken to scatter every phonon. The conductivity in grains includes 0.36 W/(m K) of tunnelling, which was calculated again with the walls' scattering added to the modes' widths. The values by axis within one grain include tunnelling.", "Tunnelling isn't calculated again for the mean values without four-phonon scattering and with one isotope of each element, but is held at 0.36 W/(m K).", "By the fitted force constants, the lowest optical mode at Γ is 85 cm⁻¹, moving the atoms mostly along c, with 43% of its kinetic energy on Ca (39% on Ca2), 42% on P (17% on P1 and 15% on P2) and 15% on Al; and the lowest mode of the waves that double the cell, at q = (0, 1/2, 0), is 49 cm⁻¹, moving the atoms mostly along c, with 47% of its kinetic energy on Ca (20% on Ca2 and 17% on Ca3), 41% on P (14% on P2 and 14% on P3) and 12% on Al. A mode can be low because its atoms are heavy, so these shares needn't show which atom is held most loosely.", "A separate calculation of its harmonic spectrum, by frozen waves, found no imaginary mode at its own wavevectors.", "The remaining notes are on the crystal's structure and ground state.", "At its size, the gap in r²SCAN is typically 20 to 40% too narrow, by our tests, and can be under half the real one."]}, "run_times": {"this_property": ["Drawing of randomly displaced supercells: 2 s on 4 vCPUs (Intel Xeon).", "r²SCAN single point, 58 runs: from 9 s (104 atoms, 2 k-points) to 56 s (130 atoms, 2×2×2 k-mesh) on 16 vCPUs (AMD EPYC), summing to 23 min.", "r²SCAN DFPT permittivity and Born charges with their ground state (26 atoms, 48 k-points, 144-point k-mesh for the density and further k-points of its own for the field's response): 3.6 min on 16 vCPUs (AMD EPYC).", "phono3py and FourPhonon, phonon Boltzmann transport with three-phonon scattering and randomly sampled four-phonon processes, after a fit of force constants to given forces (26 atoms, 195 three-phonon q-points): 5.5 min on 16 vCPUs (AMD EPYC).", "Together these used 8.6 vCPU-hours."]}}